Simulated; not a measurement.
{"formula": "La4Pd2Sn5", "space_group": "C2/m", "property": "optical response and colour of a metal", "method": {"name": "r²SCAN", "program": "dft", "known_error": "In our tests on 21 metals, its reflectance near 633 nm missed the measured one by 4 percentage points in the median, but by 19 to 28 in copper, TiN and AuAl₂, and in an earlier test by 38 in VN."}, "notes": ["The spectrum is that of independent particles, without local fields or spin–orbit coupling. The free electrons' damping isn't calculated, but taken as 0.1 eV. The transitions between bands are smeared by 0.1 eV, and their lifetimes, which would smooth peaks and dips, are left out.", "A reflectance is a flat surface's at normal incidence, and the colour is that of its mirror reflection in daylight. They and ε are means over polarisations. The film is free-standing and has that mean ε, and the sunlight is AM1.5G. The sphere is far smaller than the wavelength, and a value for a range is a mean over photon energy.", "r²SCAN misplaces the f levels of La, so the transitions from or to them are unreliable.", "The lowest plasmon is taken as the first energy at which ε₁ rises through zero with an ε₂ under 2, or under 5 if that zero is sharp. The strongest peak of energy loss can lie far higher. Over 8 eV ε₁ often grazes zero, so the plasmon can be many eV wide, and another zero could have counted. Its energy hasn't been tested against measurement."], "values": {"unscreened_plasma_energy_of_free_electrons_eV": 2.81, "least_unscreened_plasma_energy_over_polarisations_eV": 1.75, "polarisation_of_plasmon_and_onset": "in the direction in which the crystal conducts best", "lowest_plasmon_eV": 12.55, "interband_onset_eV": null, "reflectance_percent": {"450 nm": 46, "550 nm": 53, "633 nm": 52, "650 nm": 52}, "permittivity_at_633_nm": {"ε1": 2.6, "ε2": 21}, "interband_ε2": {"0.5 eV": 38, "0.75 eV": 27, "1 eV": 26, "1.25 eV": 23, "1.5 eV": 22, "2 eV": 21, "3 eV": 12, "5 eV": 8.0}, "colour_CIELAB": {"L*": 77, "a*": -2, "b*": 6, "C*": 6}, "sunlight_absorbed_by_an_opaque_piece_percent": 48, "daylight_through_a_10_nm_film_percent": 26, "width_of_hyperbolic_range_eV": 0.0, "absorption_of_a_small_sphere_in_water_um2_per_um3": {"400 to 700 nm": 17, "700 to 1350 nm": 5.3}, "mean_interband_ε2_from_800_to_2500_nm": 26}, "structure": {"cell": {"a": 14.734, "b": 4.703, "c": 11.284, "beta": 129.23}, "sites": [["La", "4i", 0.0647, 0, 0.7249], ["La", "4i", 0.3317, 0, 0.7147], ["Pd", "4i", 0.2333, 0, 0.1392], ["Sn", "2a", 0, 0, 0], ["Sn", "4i", 0.3566, 0, 0.0273], ["Sn", "4i", 0.3785, 0, 0.452]], "relaxed_in": "r²SCAN", "starting_structure": "a guess, made by putting other elements into another crystal's structure, and relaxing or resizing it with learned potentials"}, "ground_state": {"method": "r²SCAN", "program": "dft", "energy_above_hull_meV_per_atom": 0, "magnetic_order": "none"}, "notes_on_the_results": {"notes": ["The free electrons' plasma energy is 2.81 eV (3.6 at 8° from a, 2.8 along b and 1.7 nearly perpendicular to the ab plane). The plasmon is given for light polarised in the direction in which the crystal conducts best. That polarisation's ε₁ first rises through zero at 1.25 eV, but with an ε₂ of 24 that is too damped to count as a plasmon. The lowest zero that is sharp, or has little loss, is the plasmon at 12.55 eV.", "For light polarised in the direction in which the crystal conducts best, the ε₂ of the transitions between bands is already over 1 at 0.3 eV, the lowest energy that is looked at, so no onset is given. A clear window, in which it stays under 1 just above the plasmon, is looked for only where the plasmon lies under 5 eV.", "At 633 nm, by axis, ε is −1.5 + 24i at 11° from a, 3.3 + 24i along b and 6.1 + 15i at 50° from c. Depending on the polarisation, the reflectance runs from 44 to 58%, a contrast of 13 points by the unrounded values.", "The absorption of a small sphere of it in water has no strong, clear peak between 0.5 and 5 eV, but rises to 65 μm² per μm³ by 5 eV. The sphere's plasmon needs ε₁ near −3.5 and a small ε₂.", "From 1.66 eV to 4.35 eV, ε₁ is negative for one polarisation and positive for another, and that is the widest of several such stretches. But to count as hyperbolic it has to be larger in size than ε₂ in both, and no such range is 0.05 eV wide. Within that stretch it comes nearest at 2.36 eV, where ε is −5.8 + 14i at 11° from a and 5.6 + 14i at 50° from c."]}, "run_times": {"this_property": ["r²SCAN single point with independent-particle optics (11 atoms, 200 k-points, 100-point k-mesh for the optics, 217 bands, k·p interpolation between the k-points): 61 s on 16 vCPUs (AMD EPYC)."]}}